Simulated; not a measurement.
{"material": "amorphous SiO₂/largely crystalline HfO₂ with an oxide layer of 75% Tc and 25% Ge", "family": "dipole layers between amorphous silica and largely crystalline hafnia", "design": {"dopant": "Ge", "codopant": "Tc", "share": 75}, "added_cations_1e14_per_cm2": {"Ge": 1.81, "Tc": 5.44}, "method": "Learned potentials made this structure. NEP89 quenched the two films, and PET-MAD relaxed them, and then, with every mass set to 25 u, melted the middle of the stack at 5000 K, held it at 3200 K for 4.5 ps, cooled it to 1400 K in 9 ps and then to 100 K, and relaxed it. r²SCAN at 500 eV (PAW, Γ point, dipole correction) then relaxed it for up to 12 steps, towards 0.12 eV/Å. Atoms tagged 0 stayed where the potentials put them, and those tagged 2 moved as one body. The undoped stacks' and crystalline oxides' values were calculated beforehand in the DFT code, with the same PAW files. A threshold shift is the vacuum step of a blank, which is the same stack with a layer of HfO₂, less this stack's. In trials with Tc alone, no chain of bonds joined the silica to the hafnia in 8 of 11 cells. The shift of such a cell is that of two separate faces with the oxide between them, and not of a bonded gate stack.", "check_against_measurements": "This method missed its check: for six elements, differences between mean shifts were 0.32 V off, where 0.25 was allowed and predicting no change gives 0.44. That supports a large change's direction, and not its size. The other quantities are unchecked. No measured shift was compared for Ge. No measured shift was compared for Tc.", "limits": "There is no silicon channel, gate metal or fixed charge, and the layer was put at the interface by hand. The potentials have no explicit long-range electrostatics. PET-MAD's energies favour large dipoles more than r²SCAN's do, so it probably exaggerates differences between layers. The slab's free faces can set its gap. The melt's height is fixed by an assumed volume for each oxide, which the added thickness mostly repeats.", "note": "This is one small glass. Its step scatters from glass to glass by 0.6 to 1.2 V, depending on the layer, so only the mean of many is a prediction. A state's shares are as the DFT code divides it among the atoms, and another division would give other shares.", "zero_of_the_shifts": "The blank only adds HfO₂ to HfO₂, which should shift nothing, yet its vacuum step lies 0.26 ± 0.05 V from that of the stack with no layer, for an unknown cause. So the zero of these shifts is unsure by about that much, and those from the blank were mostly more negative than the measured ones.", "r2SCAN": {"vacuum_step_hafnia_less_silica_eV": -1.171, "slab_gap_eV": 0.669, "highest_filled_state_shares": {"O": 0.94, "Si": 0.0, "Hf": 0.05, "Tc": 0.01, "Ge": 0.0}, "lowest_empty_state_shares": {"O": 0.48, "Si": 0.0, "Hf": 0.03, "Tc": 0.49, "Ge": 0.0}, "threshold_shift_V": 0.155, "largest_force_left_eV_per_angstrom": 0.098, "dopants": {"Ge": {"effective_coordination_number": 3.94, "oxygen_bond_angstrom": 1.753, "share_of_its_oxygens_on_Si": 0.38, "share_of_its_oxygens_on_Hf": 0.5}, "Tc": {"effective_coordination_number": 4.09, "oxygen_bond_angstrom": 1.74, "share_of_its_oxygens_on_Si": 0.0, "share_of_its_oxygens_on_Hf": 0.59}}, "Si_O_Si_bridges": 46, "oxygens_on_one_Si": 4, "O_O_bonds": 0}, "structure_from_the_learned_potentials": {"cell_angstrom": [10.5, 10.5, 32.0], "elements": "O Si O O O Si Si Si Si O O Si O O O O Si O O O O O O Si O Si O O O O O Si O O O O Si O O Si O O Si O Si Si O O O Si Si Si Si O Si Si O Si O O O Si Si O O O O O O O O O O Hf O O O Hf Hf Hf O O O Hf O O O O Hf Hf Hf Hf O Hf Hf O O O O O Hf Hf O O O Hf Hf Hf O O O O O O O Hf O O O O O O O Hf O O Hf Hf Hf O O Hf O O O O Hf O O O O O O Hf O O O O Tc O O O O O O Ge O O Tc O Tc Tc O O Tc O Tc O O O O O O O O Ge O", "tags": "100111011111110000011000110101110111101010111000010100011101000001110001222211122121211111112122112221212221222211121112211212122111221122112212111111111111111111111111111111111", "positions_angstrom": [[4.338, 9.491, 12.149], [4.524, 10.298, 6.066], [1.972, 4.996, 6.612], [3.202, 10.469, 10.008], [4.889, 3.039, 13.514], [3.719, 2.964, 12.41], [3.104, 3.962, 7.182], [9.6, 5.61, 11.95], [5.74, 9.145, 11.413], [0.835, 8.382, 10.63], [8.783, 6.342, 13.182], [0.54, 9.052, 12.086], [3.449, 1.436, 12.17], [7.314, 2.933, 10.631], [4.598, 0.019, 7.704], [3.506, 0.895, 5.402], [0.924, 6.164, 7.077], [7.426, 4.479, 6.459], [9.435, 8.549, 8.776], [0.514, 5.592, 12.752], [6.908, 10.195, 11.801], [1.912, 10.171, 7.007], [0.801, 6.593, 8.646], [9.848, 1.529, 6.41], [0.656, 8.125, 13.39], [5.951, 6.174, 11.525], [3.828, 8.836, 5.841], [8.772, 1.506, 12.28], [4.62, 3.964, 6.515], [2.394, 3.731, 12.913], [4.177, 3.609, 10.978], [10.406, 7.513, 9.633], [3.237, 8.404, 8.36], [10.046, 9.401, 17.579], [3.61, 0.343, 14.933], [2.789, 6.219, 13.749], [3.152, 10.486, 11.637], [7.57, 10.186, 7.659], [9.36, 4.049, 11.66], [2.565, 8.672, 6.886], [9.499, 9.551, 12.112], [9.697, 3.078, 6.816], [8.206, 2.974, 12.002], [4.754, 6.09, 10.433], [6.056, 4.096, 13.816], [2.15, 1.126, 6.285], [9.974, 0.565, 7.723], [9.91, 5.659, 6.693], [6.497, 2.114, 7.046], [3.638, 4.93, 10.192], [7.138, 0.727, 6.475], [8.444, 0.116, 11.541], [8.919, 4.444, 7.164], [8.658, 4.427, 8.783], [4.135, 9.626, 8.988], [7.329, 4.265, 9.7], [5.45, 9.152, 9.805], [2.108, 5.314, 12.641], [6.092, 4.233, 8.661], [1.69, 10.157, 12.215], [2.488, 2.455, 7.181], [8.942, 10.105, 8.541], [6.124, 3.7, 7.118], [1.508, 7.546, 6.403], [8.492, 1.073, 5.63], [7.206, 5.498, 10.744], [8.694, 0.293, 9.961], [9.6, 6.511, 10.614], [3.309, 4.565, 8.647], [6.03, 0.002, 5.53], [0.724, 1.404, 5.553], [2.371, 5.509, 11.029], [3.583, 2.718, 24.78], [5.333, 3.835, 25.061], [0.086, 5.245, 24.579], [5.326, 5.206, 26.53], [1.943, 8.875, 19.4], [9.184, 2.97, 21.072], [8.821, 8.373, 21.08], [7.086, 1.252, 26.17], [7.083, 10.495, 24.589], [10.223, 1.434, 17.665], [1.832, 10.456, 26.542], [3.522, 5.318, 22.378], [7.08, 7.969, 24.772], [7.342, 6.988, 21.526], [2.463, 6.219, 17.832], [4.655, 3.98, 18.211], [2.379, 6.294, 15.793], [3.611, 0.149, 22.506], [1.656, 8.223, 21.24], [0.893, 10.499, 19.084], [3.571, 5.246, 24.579], [6.77, 5.17, 22.333], [8.836, 3.834, 25.064], [8.83, 5.208, 26.531], [1.215, 3.666, 18.363], [6.835, 2.633, 18.419], [8.838, 10.456, 26.541], [5.333, 10.457, 26.544], [5.33, 9.087, 25.071], [3.884, 5.918, 19.097], [3.58, 10.494, 24.587], [0.014, 1.674, 20.402], [0.085, 2.719, 24.782], [3.576, 6.497, 26.165], [1.833, 3.836, 25.068], [0.316, 5.403, 22.544], [0.085, 10.496, 24.583], [0.079, 7.97, 24.774], [5.337, 2.399, 26.59], [1.825, 7.649, 26.594], [8.825, 4.342, 22.753], [1.869, 4.111, 22.969], [8.463, 9.262, 22.921], [3.584, 1.249, 26.17], [1.925, 6.616, 22.643], [10.412, 9.519, 20.68], [5.173, 6.53, 22.678], [1.836, 2.398, 26.598], [5.331, 7.646, 26.592], [8.102, 8.095, 19.122], [3.509, 6.979, 20.814], [7.078, 6.499, 26.16], [2.033, 9.379, 22.833], [7.076, 5.245, 24.575], [5.312, 8.027, 21.34], [8.831, 9.087, 25.067], [0.085, 1.248, 26.171], [2.654, 1.738, 22.052], [4.673, 9.994, 17.298], [1.904, 2.76, 20.588], [7.087, 2.72, 24.777], [8.826, 7.649, 26.591], [9.025, 8.238, 15.117], [5.651, 5.071, 20.271], [1.829, 9.087, 25.068], [3.578, 7.97, 24.78], [3.087, 4.461, 20.487], [2.309, 1.332, 19.332], [1.83, 5.207, 26.541], [8.834, 2.399, 26.597], [1.941, 10.48, 17.104], [0.079, 6.501, 26.164], [5.206, 4.042, 22.926], [6.283, 7.704, 11.852], [8.352, 1.388, 22.336], [5.497, 7.564, 19.281], [7.122, 0.164, 22.56], [4.901, 2.076, 20.258], [3.066, 8.207, 15.774], [0.085, 0.045, 15.082], [4.002, 9.51, 20.99], [5.704, 1.17, 22.575], [5.123, 6.282, 17.293], [10.055, 7.035, 14.212], [9.022, 3.633, 19.066], [6.893, 8.171, 16.698], [9.422, 9.756, 15.992], [5.722, 5.43, 12.944], [5.855, 3.288, 19.614], [10.18, 3.156, 17.828], [5.528, 9.265, 23.006], [7.454, 3.475, 13.323], [3.339, 9.887, 16.286], [8.06, 0.225, 16.068], [6.898, 7.27, 18.102], [6.221, 4.32, 15.424], [7.596, 5.758, 17.853], [9.806, 3.837, 16.35], [0.271, 4.16, 20.978], [10.299, 7.055, 21.404], [0.419, 6.282, 15.498], [7.176, 3.43, 20.963], [7.021, 9.825, 20.98], [4.955, 4.691, 16.558], [3.428, 4.58, 15.795]]}, "structure_after_r2SCAN": {"cell_angstrom": [10.5, 10.5, 32.0], "elements": "O Si O O O Si Si Si Si O O Si O O O O Si O O O O O O Si O Si O O O O O Si O O O O Si O O Si O O Si O Si Si O O O Si Si Si Si O Si Si O Si O O O Si Si O O O O O O O O O O Hf O O O Hf Hf Hf O O O Hf O O O O Hf Hf Hf Hf O Hf Hf O O O O O Hf Hf O O O Hf Hf Hf O O O O O O O Hf O O O O O O O Hf O O Hf Hf Hf O O Hf O O O O Hf O O O O O O Hf O O O O Tc O O O O O O Ge O O Tc O Tc Tc O O Tc O Tc O O O O O O O O Ge O", "tags": "100111011111110000011000110101110111101010111000010100011101000001110001222211122121211111112122112221212221222211121112211212122111221122112212111111111111111111111111111111111", "positions_angstrom": [[4.338, 9.599, 12.163], [4.524, 10.298, 6.066], [1.972, 4.996, 6.612], [3.195, 10.484, 9.992], [4.916, 3.023, 13.466], [3.716, 3.028, 12.391], [3.104, 3.962, 7.182], [9.615, 5.637, 11.947], [5.723, 9.189, 11.429], [0.84, 8.374, 10.637], [8.766, 6.373, 13.158], [0.527, 9.087, 12.064], [3.335, 1.528, 12.114], [7.305, 2.978, 10.656], [4.598, 0.019, 7.704], [3.506, 0.895, 5.402], [0.924, 6.164, 7.077], [7.426, 4.479, 6.459], [9.435, 8.549, 8.776], [0.529, 5.648, 12.721], [6.903, 10.229, 11.8], [1.912, 10.171, 7.007], [0.801, 6.593, 8.646], [9.848, 1.529, 6.41], [0.597, 8.212, 13.409], [5.942, 6.211, 11.503], [3.828, 8.836, 5.841], [8.778, 1.527, 12.266], [4.62, 3.964, 6.515], [2.459, 3.873, 12.937], [4.195, 3.668, 10.97], [10.408, 7.517, 9.629], [3.237, 8.404, 8.36], [9.718, 9.774, 17.402], [3.631, 0.692, 14.965], [2.788, 6.444, 13.598], [3.13, 10.548, 11.616], [7.57, 10.186, 7.659], [9.37, 4.076, 11.674], [2.565, 8.672, 6.886], [9.48, 9.565, 12.064], [9.697, 3.078, 6.816], [8.218, 3.001, 12.01], [4.749, 6.139, 10.409], [6.057, 4.105, 13.776], [2.15, 1.126, 6.285], [9.974, 0.565, 7.723], [9.91, 5.659, 6.693], [6.497, 2.114, 7.046], [3.645, 4.971, 10.168], [7.138, 0.727, 6.475], [8.433, 0.146, 11.517], [8.919, 4.444, 7.164], [8.658, 4.427, 8.783], [4.135, 9.626, 8.988], [7.326, 4.292, 9.697], [5.439, 9.159, 9.822], [2.122, 5.426, 12.58], [6.092, 4.233, 8.661], [1.678, 10.185, 12.197], [2.488, 2.455, 7.181], [8.942, 10.105, 8.541], [6.124, 3.7, 7.118], [1.508, 7.546, 6.403], [8.492, 1.073, 5.63], [7.199, 5.546, 10.718], [8.679, 0.323, 9.943], [9.589, 6.523, 10.604], [3.309, 4.565, 8.647], [6.03, 0.002, 5.53], [0.724, 1.404, 5.553], [2.357, 5.549, 10.964], [3.318, 3.018, 24.534], [5.068, 4.134, 24.816], [-0.179, 5.544, 24.334], [5.061, 5.505, 26.284], [1.714, 9.244, 19.185], [8.942, 3.233, 20.825], [8.552, 8.652, 20.839], [6.821, 1.551, 25.925], [6.819, 10.795, 24.343], [9.972, 1.804, 17.361], [1.567, 10.755, 26.297], [3.249, 5.64, 22.162], [6.816, 8.268, 24.526], [7.093, 7.275, 21.275], [2.352, 6.547, 17.649], [4.475, 4.151, 18.035], [2.355, 6.599, 15.622], [3.359, 0.459, 22.252], [1.351, 8.524, 20.988], [0.629, 10.824, 18.817], [3.306, 5.545, 24.334], [6.506, 5.456, 22.089], [8.572, 4.133, 24.818], [8.565, 5.508, 26.286], [0.845, 4.091, 18.07], [6.52, 2.606, 18.34], [8.574, 10.756, 26.295], [5.069, 10.756, 26.298], [5.066, 9.386, 24.826], [3.725, 6.179, 18.915], [3.315, 10.794, 24.342], [-0.256, 1.945, 20.141], [-0.179, 3.018, 24.536], [3.312, 6.796, 25.919], [1.569, 4.136, 24.822], [0.039, 5.685, 22.301], [-0.18, 10.796, 24.338], [-0.186, 8.27, 24.529], [5.072, 2.698, 26.345], [1.561, 7.948, 26.349], [8.567, 4.626, 22.502], [1.602, 4.413, 22.721], [8.191, 9.545, 22.68], [3.32, 1.549, 25.925], [1.638, 6.917, 22.382], [10.138, 9.799, 20.433], [4.929, 6.826, 22.417], [1.571, 2.698, 26.352], [5.066, 7.946, 26.347], [7.823, 8.433, 18.88], [3.266, 7.299, 20.58], [6.813, 6.799, 25.914], [1.8, 9.664, 22.561], [6.811, 5.544, 24.33], [5.058, 8.342, 21.081], [8.566, 9.386, 24.822], [-0.18, 1.547, 25.926], [2.306, 1.983, 21.779], [4.379, 10.324, 17.432], [1.646, 3.067, 20.32], [6.822, 3.019, 24.531], [8.562, 7.948, 26.346], [8.864, 8.358, 15.049], [5.495, 5.291, 20.017], [1.564, 9.386, 24.822], [3.314, 8.269, 24.535], [2.855, 4.759, 20.267], [2.015, 1.717, 18.98], [1.565, 5.506, 26.296], [8.57, 2.699, 26.352], [1.669, 10.674, 16.84], [-0.186, 6.8, 25.919], [4.937, 4.348, 22.682], [6.235, 7.738, 11.881], [8.096, 1.65, 22.108], [5.285, 7.798, 19.058], [6.851, 0.451, 22.326], [4.51, 2.387, 20.148], [3.1, 8.514, 15.646], [-0.201, 0.25, 14.836], [3.816, 9.87, 20.719], [5.455, 1.484, 22.382], [5.021, 6.454, 17.114], [9.95, 7.161, 14.205], [8.668, 3.888, 18.849], [6.567, 8.526, 16.465], [9.147, 9.987, 15.767], [5.713, 5.431, 12.904], [5.6, 3.452, 19.46], [9.832, 3.511, 17.56], [5.274, 9.566, 22.766], [7.477, 3.497, 13.344], [3.213, 10.187, 16.239], [7.745, 0.396, 15.724], [6.681, 7.567, 17.826], [6.147, 4.37, 15.386], [7.535, 6.16, 17.487], [9.377, 4.189, 16.106], [0.01, 4.438, 20.724], [10.007, 7.334, 21.165], [0.384, 6.468, 15.469], [6.89, 3.587, 20.804], [6.726, 10.134, 20.754], [4.834, 4.848, 16.403], [3.314, 4.825, 15.638]]}, "run_times": ["melt and quench of 2 cells with the learned potential PET-MAD, 64 runs (177 atoms): 2,318 to 9,558 s each on 4 vCPUs (AMD EPYC, Intel Xeon).", "r²SCAN relaxation, 124 runs (177 atoms): 171 to 2,116 s each on 16 vCPUs (AMD EPYC, Intel Xeon).", "HSE06 single point, 3 runs (177 atoms): 938 to 993 s each on 16 vCPUs (AMD EPYC)."]}